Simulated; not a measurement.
{"formula": "BaSr4O5", "space_group": "C2/m", "property": "vacancy", "of": {"defect": "Sr vacancy", "site": ["Sr", "4i", 0.1982, 0, 0.7963], "charge": 0}, "method": {"name": "r²SCAN supercell, relaxed in a fixed cell", "program": "dft", "known_error": "In 25 pure metals the vacancy's energy was 0.3 eV from the measured one on average and up to 1.1 eV off, and five vacancies other than O's in compounds with a gap were 0.2 to 1.1 eV too low; no alloy or metallic compound was checked, and of magnetic compounds only two oxides, whose O vacancies were 0.3 and 0.9 eV too high."}, "notes": ["It is in a supercell of 80 atoms that repeats every 11.7 Å.", "In the compound the chemical potential of Sr is at most its element's, and wherever it is lower, the vacancy costs less by as much.", "Only the neutral defect was calculated, though in a crystal with a gap a charged one may cost less.", "An element's sites are numbered in the order in which the structure lists them.", "The remaining notes are on the crystal's structure and ground state.", "The gap in r²SCAN is typically 20 to 30% too narrow, by our tests."], "caution": "Some of these results are doubtful; see the notes after them.", "values": {"formation_energy_with_its_atom_put_in_its_element_eV": 7.93, "the_same_with_no_atom_moved_eV": 9.19, "element_as": "fcc Sr (space group Fm-3m, ferromagnetic in r²SCAN, unlike the real metal; the moments lower that metal by about 8 meV per Sr atom)", "change_of_net_moment_muB": 2.0}, "structure": {"cell": {"a": 12.295, "b": 3.698, "c": 9.095, "beta": 119.55}, "sites": [["Ba", "2a", 0, 0, 0], ["Sr", "4i", 0.1982, 0, 0.7963], ["Sr", "4i", 0.399, 0, 0.5952], ["O", "2c", 0, 0, 0.5], ["O", "4i", 0.2038, 0, 0.309], ["O", "4i", 0.3943, 0, 0.108]], "relaxed_in": "r²SCAN", "starting_structure": "a calculated one from the Alexandria database"}, "ground_state": {"method": "r²SCAN", "program": "dft", "energy_above_hull_meV_per_atom": 17, "magnetic_order": "none"}, "notes_on_the_results": {"notes": ["Of the sites that DFT relaxed, the cheapest is Sr1.", "Relaxing moves the nearest atoms: 6 O by 0.27 Å outwards on average.", "The crystal's gap in r²SCAN is 3.41 eV, and the vacancy leaves 2.0 empty states about 0.1 eV above the valence band.", "Many real oxides, nitrides and halides trap a hole on one or two anions beside a cation's vacancy, and a functional without exact exchange tends to spread it. So such a vacancy's empty levels may lie much deeper in the gap, and nothing here shows that it is a shallow acceptor.", "A learned potential (PET-OMat) gave DFT its first guesses, and found no other low minimum by pushing the atoms around this vacancy. From the undistorted crystal, DFT reached the same energy. Eight further starting structures for DFT had a new bond between two of the vacancy's anions. Those gave no clearly lower form. Also relaxed: Sr2 from its first guess, 0.07 eV higher (its largest move is O's 0.29 Å); Sr1 from a starting structure with bonded anions, 0.39 eV higher (its largest move is O's 2.74 Å, its shortest new contact is O–O at 1.47 Å and its highest filled level lies about 0.3 eV above the valence band); Sr1 from a starting structure with bonded anions, 0.55 eV higher (its largest move is O's 2.74 Å, its shortest new contact is O–O at 1.48 Å and its highest filled level lies about 0.3 eV above the valence band); Sr2 from a starting structure with bonded anions, 0.58 eV higher; Sr2 from a starting structure with bonded anions, 0.66 eV higher; Sr2 from a starting structure with bonded anions, 0.70 eV higher; Sr1 from a starting structure with bonded anions, 0.74 eV higher; Sr2 from a starting structure with bonded anions, 0.76 eV higher; Sr1 from a starting structure with bonded anions, 0.82 eV higher."]}, "run_times": {"this_property": ["The learned potential PET-OMat, relaxations of a supercell with a vacancy (79 atoms, 2 defect positions): 37 s on 16 vCPUs (AMD EPYC).", "r²SCAN relaxation in a fixed cell, 15 runs (4 k-points): from 27 s (79 atoms, 5 steps) to 1.7 min (79 atoms, spin-polarised, 7 steps) on 16 vCPUs, summing to 14 min.", "r²SCAN single point, 32 runs (79 atoms, spin-polarised): from 27 s (4 k-points) to 2.9 min (12 k-points) on 16 vCPUs, summing to 24 min.", "r²SCAN single point, 2 runs (10 atoms): 9 s (32 k-points) and 18 s (96 k-points) on 4 vCPUs (AMD EPYC).", "Together these used 10 vCPU-hours.", "Its runs, timed or not, include those on the perfect crystal, but not any shared ones behind its element's energy."]}}